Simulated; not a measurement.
{"formula": "ThMoB4", "space_group": "Cmmm", "property": "surface energy and work function", "of": {"face": "(0 0 1)", "terminations": ["ThMo, with 4 B at 1.90 Å beneath it as cut", "4 B, with ThMo at 1.89 Å beneath it as cut"]}, "method": {"name": "r²SCAN on a slab", "program": "dft", "known_error": "In our r²SCAN tests on four faces of Fe and Ni, work functions were 0.25 to 1.0 eV too low, and Fe's mean surface energy matched measurement; other magnets' are untested."}, "notes": ["The slab was started in the crystal's magnetic order, and no other was tried at the face.", "The surface stress is rough: in our test on one face of a metal, it went from 0.8 to 1.9 N/m with the mesh and the thickness.", "The cut breaks 38.8 Th–B (2.79 to 2.88 Å), 27.7 Mo–B (2.41 to 2.44 Å) and 5.5 Th–Th (3.79 Å) bonds per nm², for the two new faces together.", "The slab's two sides differ, so its energy and stress are their means, and any pair of numbers is in the order of the terminations.", "The slab is bare and stoichiometric. A learned potential (PET-OMat) chose its cut and starting positions, from which r²SCAN relaxed it, with its middle held. A reconstruction may have been missed, and no other thickness was tried.", "The values leave out spin–orbit coupling."], "caution": "The crystal's structure or ground state is in some doubt; see the notes after the results.", "values": {"mean_surface_energy_J_per_m2": 3.14, "work_function_eV": [3.88, 5.97], "mean_tensile_surface_stress_averaged_over_directions_N_per_m": 1.8, "outer_atoms_move_out_from_slab_middle_A": [{"Th": 0.04, "Mo": -0.16}, {"B": {"least": -0.18, "greatest": -0.07}}]}, "structure": {"cell": {"a": 7.496, "b": 9.621, "c": 3.79}, "sites": [["Th", "4i", 0, 0.1981, 0], ["Mo", "4g", 0.3291, 0, 0], ["B", "4h", 0.1299, 0, 0.5], ["B", "4j", 0, 0.4103, 0.5], ["B", "8q", 0.2206, 0.3442, 0.5]], "relaxed_in": "r²SCAN", "starting_structure": "a measured one from the Crystallography Open Database", "slab": {"atoms": 36, "thickness_A": 11.4, "surface_cell": {"a": 6.1, "b": 6.1, "gamma": 104.2}}}, "ground_state": {"method": "r²SCAN", "program": "dft", "energy_above_hull_meV_per_atom": 0, "magnetic_order": "ferromagnetic", "kind_of_order_is_decided_in_this_method": false}, "notes_on_the_results": {"notes": ["The remaining notes are on the crystal's structure and ground state.", "The magnetic order is undecided, since the lowest states are too close to rank with confidence. DFT often gives a metal weak moments that the real one lacks, so this one's may not be real."]}, "run_times": {"this_property": ["The learned potential PET-OMat, first guess at the structure, which DFT may not use (12 atoms): 10 s on 4 vCPUs (AMD EPYC).", "The learned potential PET-OMat, screening and relaxations of candidate slabs, 4 runs (at most 96 atoms): from 27 s (1 face) to 2.5 min (12 faces) on 16 vCPUs, summing to 4.2 min.", "r²SCAN relaxation in a fixed cell, 4 runs (spin-polarised, cell with vacuum): from 54 s (36 atoms, 50 k-points, 5 steps) to 87 s (24 atoms, 60 k-points, 7 steps) on 16 vCPUs (AMD EPYC), summing to 4.6 min.", "r²SCAN single point, 7 runs: from 13 s (12 atoms, 1,485 k-points) to 72 s (36 atoms, 120 k-points, spin-polarised, cell with vacuum) on 16 vCPUs (AMD EPYC), summing to 4.7 min.", "Together these used 3.6 vCPU-hours.", "These runs were for 3 cuts of its faces together."]}}